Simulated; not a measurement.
{"formula": "Cs4I3Cl", "space_group": "Cmmm", "property": "orbital make-up of the electronic states", "method": {"name": "r²SCAN+rVV10, with Löwdin's projections of the states", "program": "our DFT code", "known_error": "In our tests on 61 crystals, our DFT code and VASP agreed within 0.05 eV on a centre and 1 point on a share nine times in ten, but another choice of orbitals often changes a share by 10 to 60% of itself, and typically moves a centre by 0.1 eV, or by 0.3 for an early metal's d and 0.7 for a metal's p."}, "notes": ["Our DFT code projects the states on free atoms' orbitals, made orthogonal by Löwdin's method, and our own script averages over energy, so counts and shares are approximate.", "A shell's centre is the mean energy of the middle 80% of its filled states, over all its element's atoms, and its marks are the means around their 10% and 90% points. Its count includes its share of the bonds, so a formally empty shell has one too.", "Energies are from the valence-band top, and states are counted down to −17 eV. A shell may have gaps between its marks, so its centre is a mean and needn't be a level. Weight in a distant band can pull a mark far out, and the centre too.", "The shares of the highest filled and the lowest empty state are means over any states that are degenerate with them. Those within 0.3 eV can differ, since a flatter band nearby can outweigh that state.", "The empty d shell of Cs isn't projected on, so the other atoms' shares take in part of that weight.", "These states are calculated without spin–orbit coupling, which would split Cs 5p and I 5p.", "The remaining notes are on the crystal's structure and ground state.", "The gap of a halide in r²SCAN+rVV10 is typically 25 to 35% too narrow, by our tests.", "With spin–orbit coupling a gap in r²SCAN+rVV10 is usually too narrow, so it needn't be nearer the real one than the gap without."], "caution": "Some of these results are doubtful; see the notes after them.", "values": {"filled_shells": {"Cs 5p": {"electrons_per_atom": 6.0, "centre_eV": -6.91, "lower_mark_eV": -7.0, "upper_mark_eV": -6.8}, "I 5p": {"electrons_per_atom": 5.8, "centre_eV": -0.43, "lower_mark_eV": -0.8, "upper_mark_eV": -0.1}, "Cl 3p": {"electrons_per_atom": 5.8, "centre_eV": -1.14, "lower_mark_eV": -1.2, "upper_mark_eV": -1.0}}, "shares_within_0.3_eV_of_the_valence_band_top_percent": {"I 5p": 96, "Cl 3p": 1, "the rest": 3}, "shares_within_0.3_eV_of_the_conduction_band_bottom_percent": {"I 5p": 1, "the rest": 98}, "shares_of_the_highest_filled_state_percent": {"I 5p": 97, "Cl 3p": 1, "the rest": 1}, "shares_of_the_lowest_empty_state_percent": {"the rest": 100}}, "structure": {"cell": {"a": 10.609, "b": 14.991, "c": 5.297}, "sites": [["Cs", "4g", 0.2305, 0, 0], ["Cs", "4j", 0, 0.2388, 0.5], ["I", "2c", 0.5, 0, 0.5], ["I", "4e", 0.25, 0.25, 0], ["Cl", "2d", 0, 0, 0.5]], "relaxed_in": "r²SCAN+rVV10", "starting_structure": "a calculated one from the Alexandria database"}, "ground_state": {"method": "r²SCAN+rVV10", "program": "our DFT code", "energy_above_hull_meV_per_atom": 57, "magnetic_order": "none"}, "notes_on_the_results": {"notes": ["The highest energy at which Cs 5p holds most of the states is −6.75 eV, and the next band begins 5.50 eV above that.", "The rest of the states lies in shells that aren't named, such as most elements' outer s, or in no orbital, as between the atoms. At the conduction-band bottom it is so large that the named shells are a poor description. Most metals' empty p shells aren't projected on, so their neighbours' counts and shares take in part of that weight."]}, "run_times": {"this_property": ["Our DFT code, r²SCAN+rVV10 single point with density of states (8 atoms, 45 k-points, 539-point k-mesh for the density of states): 25 s on 16 vCPUs (Intel Xeon)."]}}